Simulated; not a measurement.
{"formula": "Ba2Nb3WO12", "space_group": "R-3m", "property": "magnetic ordering temperature, exchange couplings and magnons", "method": {"name": "r²SCAN+U (U = 3 eV on W) fit to collinear orders' energies, with a classical Monte Carlo", "program": "The DFT code and UppASD 6.0.2", "known_error": "On oxides and fluorides with a U it was mostly too low, and came within a quarter of the measured ordering temperature for 7 of 9 in our first test but only 1 of 11 in a second, where it gave 0.1 to 2 times the measured one, and it was far too high for a ferromagnetic iodide."}, "notes": ["The couplings are from the energies of collinear orders, with the relaxed crystal held. 6 runs were made, in cells of up to 36 atoms. The k-meshes have 24 to 25 points.", "The magnons are from linear spin-wave theory without anisotropy.", "The Curie–Weiss temperature is much rougher than an ordering temperature, and can have the wrong sign where couplings compete.", "A coupling's neighbours are the number of such pairs that an atom of its first site has, on average.", "With the same couplings, quantum spins S would have mean-field and Curie–Weiss temperatures (S + 1)/S times as large as these classical ones.", "With a U the couplings and magnons may still be too strong. Classical spins order too low, which can hide that in the temperature.", "The values leave out spin–orbit coupling.", "The remaining notes are on the crystal's structure and ground state.", "The gap in r²SCAN+U may be too narrow, but a U on Mo or W can also open a gap in a crystal that is really a metal.", "The magnetic orders were compared without spin–orbit coupling, which is strong on W, and can change which is lowest.", "r²SCAN+U can choose the wrong magnetic order, or give one to a crystal that really has none.", "A U can give moments to a compound with one d electron that really has none, as it does the metal SrVO₃, and VO₂, whose ions really pair."], "caution": "Some of these results are doubtful; see the notes after them.", "structure": {"cell": {"a": 7.42, "c": 17.767}, "sites": [["Ba", "6c", 0, 0, 0.3267], ["Nb", "9d", 0.5, 0, 0.5], ["W", "3a", 0, 0, 0], ["O", "18h", 0.1225, 0.8775, 0.1931], ["O", "18h", 0.1293, 0.8707, 0.9413]], "relaxed_in": "r²SCAN+U (U = 3 eV on W)", "starting_structure": "a calculated one from the Alexandria database"}, "values": {"neel_temperature_K": 5.5, "mean_field_temperature_K": 7.5, "curie_weiss_temperature_K": -7.5, "model_keeps_the_order": true, "magnon_bandwidth_meV": 3.9, "fastest_magnon_speed_km_per_s": 3.5, "slowest_magnon_speed_km_per_s": 1.8, "mean_spins_with_what_they_induce_μB": {"W": 1.0}, "chief_couplings": [{"pair": "W–W", "distance_Å": 7.31, "neighbours": 6, "spins": "opposed", "J_meV": -0.33}]}, "ground_state": {"method": "r²SCAN+U", "program": "dft", "energy_above_hull_meV_per_atom": 120, "magnetic_order": "antiferromagnetic"}, "notes_on_the_results": {"notes": ["They are fitted to E = −Σ J e·e over pairs of unit vectors, so a positive J favours parallel spins. There are 2 couplings, out to 7.4 Å, which take in those of longer bonds. Of the couplings, 1 is too small to tell from none, and taken as none. The fit misses the energies by 0.04 meV per spin, where those energies span 2.0 meV per spin. So large a misfit could hide weak couplings that matter, so the results are rough.", "All of one atom's couplings add up to: W +1.95 meV. In such a sum each counts as positive where it favours this order. In the model, parallel spins lie 2.0 meV per spin above this order, with the structure held.", "In the model this order is stable against every small turn, so no spiral, canting or other order lies lower.", "The remaining notes are on the crystal's structure and ground state.", "The spins lie 7.3 Å or more apart and hardly couple, so they would be paramagnetic at all but the lowest temperatures.", "The ground state's band edges weren't searched for again with spin–orbit coupling, so its gap with that may be too wide."]}, "run_times": {"this_property": ["r²SCAN+U single point, 6 runs (36 atoms, spin-polarised): from 10 s (25 k-points) to 19 s (24 k-points) on 16 vCPUs (AMD EPYC), summing to 88 s.", "UppASD, classical Heisenberg Monte Carlo temperature scan with the model's ground state and spin waves (2 spins and 6 couplings per cell, supercells of some thousands of spins): 19 s on 16 vCPUs (AMD EPYC).", "Together these used 29 vCPU-minutes."]}}